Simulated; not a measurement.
{"formula": "Co3GaGe2", "space_group": "P6/mmm", "property": "magnetic moments under pressure", "method": {"name": "r²SCAN, from cells of slightly less and more volume with the shape and atoms relaxed, at 0 K", "program": "dft", "known_error": "In our tests of r²SCAN on three strongly magnetic metals, the net moment's fall with pressure was within 12% of the measured one in two of them, but three times too small in YFe₂, and in 29 crystals whose d ln m/d ln V was 1 or more, another meta-GGA found no magnetic order in half, and typically differed by a factor of two in the rest."}, "notes": ["The remaining notes are on the crystal's structure and ground state.", "r²SCAN puts the magnetic metals Cr, Fe and Co too low in energy beside many of their compounds, so one that has been made can seem unstable, most of all where that element is among its competing phases.", "r²SCAN can give a metal moments that are too large, or that the real one lacks, and can choose the wrong order."], "caution": "The crystal's structure or ground state is in some doubt; see the notes after the results.", "values": {"log_moment_slope_with_log_volume": 4.99, "hydrostatic_bulk_modulus_GPa": 145}, "structure": {"cell": {"a": 4.969, "c": 3.853}, "sites": [["Co", "3f", 0.5, 0, 0], ["Ga", "1a", 0, 0, 0], ["Ge", "2d", "1/3", "2/3", 0.5]], "relaxed_in": "r²SCAN", "starting_structure": "a calculated one, made by putting other elements into a structure from the Materials Project or the Crystallography Open Database and relaxing it with the learned potential PET-OMat"}, "ground_state": {"method": "r²SCAN", "program": "dft", "energy_above_hull_meV_per_atom": 10, "magnetic_order": "antiferromagnetic"}, "notes_on_the_results": {"notes": ["With 2% less and more volume (steps of 0.02 in ln V), and the shape and atoms relaxed, in the same magnetic order, the pressure changes by +3.08 and −2.72 GPa, which is a bulk modulus of 145 GPa. Each 1% of volume changes a by 0.34% and c by 0.31%.", "The integral of the spin density's size, which is 0.47 μB per atom, changes by −9.58% when squeezed and by +10.37% when stretched, so d ln m/d ln V is 4.99.", "The remaining notes are on the crystal's structure and ground state.", "In its magnetic order, a distortion strains the crystal by up to 1.2% and shifts atoms by up to 0.02 Å, which is averaged out in the structure that is given."]}, "run_times": {"this_property": ["r²SCAN relaxation in a fixed cell, 8 runs (12 atoms, 600 k-points, spin-polarised): from 17 s (1 step) to 31 s (3 steps) on 16 vCPUs (AMD EPYC), summing to 3.2 min."]}}